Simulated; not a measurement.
{"formula": "KHg2F6", "space_group": "C2/m", "property": "relaxed structure and formation energy", "method": {"name": "r²SCAN+rVV10", "program": "dft", "known_error": "On layered crystals in our tests, it missed measured formation enthalpies by 0.08 eV per atom and volumes by 1.9% on average; but in 131 F-rich crystals, r²SCAN+rVV10, mostly without a U, made every volume smaller than the measured one, by 6% on average. Its competing phases and elements may have used any of our builds. Put on one zero, their energies agreed within 0.13 meV per atom in nine of ten, but about one magnetic run in fifty ended in another state."}, "notes": ["The values with spin–orbit coupling rest on a further run, with no atom moved. All the others leave it out.", "The hull is built from a list of measured and predicted phases of these elements, in the same method. Most of those were relaxed by a learned potential and then loosely by DFT, which in a few left the potential's cell as it was.", "The states at the Fermi level are averaged over about 0.1 eV.", "A label such as F1 counts that element's sites, in the structure's order.", "The formation energy is relative to bcc K, solid Hg and F₂ molecules.", "Our list of phases has no other structure of this formula, so none was compared.", "This is the lowest state found from 14 collinear starts. The list's distances and energies, per Hg, are from rougher runs with fewer k-points, on the structure relaxed from parallel spins."], "caution": "Some of these results are doubtful; see the notes after them.", "structure": {"cell": {"a": 11.044, "b": 4.424, "c": 7.947, "beta": 119.39}, "sites": [["K", "2a", 0, 0, 0], ["Hg", "4i", 0.1851, 0, 0.616], ["F", "4i", 0.0215, 0, 0.3398], ["F", "4i", 0.3022, 0, 0.3902], ["F", "4i", 0.3458, 0, 0.8878]], "relaxed_in": "r²SCAN+rVV10", "before_relaxation": {"source": "a calculated one from the Alexandria database", "space_group": "C2/m", "cell": {"a": 11.697, "b": 4.509, "c": 8.153, "beta": 120.77}, "sites": [["K", "2a", 0, 0, 0], ["Hg", "4i", 0.1801, 0, 0.6106], ["F", "4i", 0.0114, 0, 0.3353], ["F", "4i", 0.2975, 0, 0.4009], ["F", "4i", 0.345, 0, 0.8815]]}}, "values": {"formation_energy_eV_per_atom": -1.783, "energy_above_hull_meV_per_atom": 83, "cohesive_energy_eV_per_atom": 2.64, "band_gap_eV": 0.0, "states_at_fermi_level_per_eV_per_atom": 0.29, "unenhanced_sommerfeld_coefficient_mJ_per_K2_per_mol_of_atoms": 0.69, "density_g_per_cm3": 5.44, "volume_Å3_per_atom": 18.8, "magnetic_order": "none", "list_of_orders": [{"order": "no moments", "energy_meV_per_magnetic_atom": 0}, {"order": "parallel spins (0.1 μB on Hg)", "energy_meV_per_magnetic_atom": 3.6}, {"order": "spins opposed in all of the Hg–Hg pairs at 3.57 Å and none at 3.60 Å (0.2 μB on Hg)", "energy_meV_per_magnetic_atom": 9.3}, {"order": "spins opposed in all of the Hg–Hg pairs at 3.57 Å and all at 3.60 Å (0.2 μB on Hg)", "energy_meV_per_magnetic_atom": 9.3}], "formation_energy_with_spin_orbit_eV_per_atom": -1.785, "band_gap_with_spin_orbit_eV": 0.0, "states_at_fermi_level_with_spin_orbit_per_eV_per_atom": 0.3, "dimensions_of_bonding": 2, "is_polar": false, "nearest_neighbours_Å": {"Hg–F": 2.01, "K–F": 2.59}, "neighbours": {"K": "6 F (2 at 2.59 and 4 at 2.66 Å) [KF₆ octahedron, angles 68 to 112°; 2 more F at 3.25 Å]", "Hg": "6 F at 2.01 to 2.68 Å", "F1": "2 Hg at 2.05 and 2.47 Å and 1 K at 2.59 Å", "F2": "3 Hg (2 at 2.22 and 1 at 2.68 Å, the nearest two 171° apart)", "F3": "1 Hg at 2.01 Å and 2 K at 2.66 Å"}, "shortest_distances_of_other_pairs_Å": {"Hg–Hg": 3.57, "K–Hg": 3.99}, "lowest_mixture_of_other_formulas": [{"formula": "KHgF4", "space_group": "I4/mcm", "share_of_atoms": 0.667, "formation_energy_eV_per_atom": -1.967, "structure_is_by_analogy": true}, {"formula": "HgF2", "space_group": "Pnma", "share_of_atoms": 0.333, "formation_energy_eV_per_atom": -1.662, "structure_is_from": "the Materials Project"}], "energy_above_that_mixture_meV_per_atom": 83}, "notes_on_the_results": {"notes": ["DFT reaches this structure both by itself and after a learned potential has taken the relaxation's first steps. No distortion of lower symmetry was looked for, except any that an order of spins or orbitals brings, so the crystal may be unstable against one.", "Through its 6 F, Hg shares edges with 3 Hg, and corners with 2 Hg (Hg–F–Hg 171°). That count leaves out K.", "The strongest bonds, judged by their lengths, form layers, and the shortest contact between those is Hg–F at 2.47 Å.", "The HgF₂ in the mixture lies 8 meV per atom below a measured form, which is in space group Fm-3m (COD 1010580).", "The relaxed crystal is itself among the listed phases, one from Alexandria.", "By the formula's charges, there are holes on its Hg or its anions, which r²SCAN+rVV10 may spread too far. So the real crystal may have moments or a gap, as most other salts with such holes do in our calculations."]}, "run_times": {"relaxation_and_ground_state": ["The learned potential PET-MAD, first guess at the structure, which DFT may not use (9 atoms): 12 s on 4 vCPUs (AMD EPYC).", "r²SCAN+rVV10 single point, 11 runs (9 atoms): from 8 s (120 k-points, light settings) to 21 s (108 k-points, spin-polarised, light settings) on 4 vCPUs (Intel Xeon), summing to 2.4 min.", "r²SCAN+rVV10 single point, 10 runs (18 atoms, spin-polarised, light settings): from 7 s (60 k-points) to 17 s (72 k-points) on 16 vCPUs, summing to 1.8 min.", "r²SCAN+rVV10 relaxation, 7 runs (9 atoms): from 8 s (100 k-points, spin-polarised, 7 steps) to 56 s (525 k-points, spin-polarised, 3 steps) on 16 vCPUs, summing to 3.1 min.", "r²SCAN+rVV10 single point with band energies (9 atoms, 288 k-points, bands at 378 k-points): 24 s on 16 vCPUs (Intel Xeon).", "r²SCAN+rVV10 single point with density of states (9 atoms, 108 k-points, 864-point k-mesh for the density of states): 16 s on 16 vCPUs (Intel Xeon).", "r²SCAN+rVV10+SOC single point with density of states (9 atoms, 108 k-points, 864-point k-mesh for the density of states): 31 s on 16 vCPUs (Intel Xeon).", "Together these used 1.8 vCPU-hours."]}}